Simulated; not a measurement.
{"formula": "BaLa2ZnO5", "space_group": "I4/mcm", "property": "relaxed structure and ground state", "method": {"name": "r²SCAN0", "program": "dft", "in_general": "The crystal is relaxed with density functional theory in a plane-wave PAW code, using r²SCAN0, a hybrid of r²SCAN with a quarter of exact exchange, with spin. DFT starts from a learned potential's guess (PET-MAD or PET-OMat) where that lies near the starting structure, and from the starting structure too where the guess goes far. A few collinear magnetic orders are tried wherever a moment survives, and the relaxation keeps the starting symmetry unless such an order lowers it. All this is at 0 K, for perfectly ordered crystals, without zero-point energy, spin–orbit coupling, a Hubbard U or long-range dispersion forces. Here r²SCAN relaxes each crystal first and searches its magnetic orders. r²SCAN0 then relaxes it again on a coarser k-mesh, and its energy is corrected to the usual mesh by the change that r²SCAN shows between the two. In HSE06, where we tested it, that leaves an error of about 2 meV per atom in an insulator, and up to 20 in a metal. Where both functionals give a crystal no moments and a gap of over 0.15 eV, and r²SCAN shows that the coarser mesh displaces its structure, that is corrected in the same way."}, "structure": {"cell": {"a": 6.881, "c": 11.539}, "sites": [["Ba", "4a", 0, 0, 0.25], ["La", "8h", 0.1745, 0.6745, 0], ["Zn", "4b", 0, 0.5, 0.25], ["O", "4c", 0, 0, 0], ["O", "16l", 0.1447, 0.6447, 0.3663]], "relaxed_in": "r²SCAN0", "starting_structure": "a measured one from the Crystallography Open Database", "before_relaxation": {"space_group": "I4/mcm", "cell": {"a": 6.91, "c": 11.598}, "sites": [["Ba", "4a", 0, 0, 0.25], ["La", "8h", 0.1737, 0.6737, 0], ["Zn", "4b", 0, 0.5, 0.25], ["O", "4c", 0, 0, 0], ["O", "16l", 0.1452, 0.6452, 0.3643]]}}, "values": {"volume_Å3_per_atom": 15.17, "density_g_per_cm3": 6.82, "formation_energy_eV_per_atom": -3.119, "band_gap_eV": 5.72, "least_direct_gap_eV": 6.03, "magnetic_order": "none"}, "measured": ["Measured at an unlisted temperature: a = 6.910 Å and c = 11.598 Å (Kaduk et al., Journal of Research of the National Institute of Standards and Technology, 1999; COD 6000290). The relaxed volume is 1.3% smaller. In the measured cell, the relaxed fractional coordinates put every atom within 0.03 Å of its measured place."], "notes_on_the_results": {"notes": ["Relaxed BaLa₂ZnO₅: space group I4/mcm, 18 atoms in the primitive cell, 15.17 Å³ per atom, 6.82 g/cm³", "Neighbours: Ba has 10 O (2 at 2.88 and 8 at 2.96 Å). La has 8 O (2 at 2.34, 2 at 2.54 and 4 at 2.69 Å). Zn has 4 O at 1.95 Å [ZnO₄ tetrahedron, angles 93 to 118°]. O1 has 4 La at 2.54 Å and 2 Ba at 2.88 Å. O2 has 1 Zn at 1.95 Å, 3 La (1 at 2.34 and 2 at 2.69 Å) and 2 Ba at 2.96 Å. The shortest La–Zn distance is 3.35 Å, La–La 3.40 Å, Ba–Zn 3.44 Å and Ba–La 3.84 Å.", "Formation energy: −3.119 eV per atom, from bcc Ba (space group Im-3m), double hcp La (space group P6_3/mmc), hcp Zn (space group P6_3/mmc) and O₂ molecules.", "Magnetism: no moments.", "r²SCAN had relaxed the crystal to 15.35 Å³ per atom.", "Band gap (r²SCAN0): 5.72 eV, indirect, from Γ to the zone-boundary point k = (0, 0, 1). The least direct gap is 6.03 eV, at the zone-boundary point k = (0, 0, 1). On this structure r²SCAN's gap is 3.58 eV, and its least direct gap is 3.89 eV. Here k is in the reciprocal axes of the conventional cell."]}, "run_times": {"this_calculation": ["r²SCAN single point, 4 runs (18 atoms): from 5 s (16 k-points) to 13 s (128 k-points) on 4 vCPUs (Intel Xeon), summing to 42 s.", "r²SCAN relaxation (18 atoms, 32 k-points, 5 steps): 13 s on 4 vCPUs (Intel Xeon).", "r²SCAN0 relaxation (18 atoms, 16 k-points, 5 steps): 44 s on 16 vCPUs (AMD EPYC).", "r²SCAN single point with band energies, 3 runs (18 atoms, 32 k-points): from 5 s (bands at 5 k-points) to 13 s (bands at 42 k-points) on 4 vCPUs (Intel Xeon), summing to 25 s.", "r²SCAN0 single point with band energies (18 atoms, 3×3×3 k-mesh, bands at 2 k-points): 15 s on 16 vCPUs (AMD EPYC).", "Together these used 21 vCPU-minutes."]}}